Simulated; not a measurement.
{"formula": "Sc2Ni3Ru", "space_group": "P6_3/mmc", "property": "optical response and colour of a metal", "method": {"name": "r²SCAN", "program": "dft", "known_error": "In our tests on 21 metals, its reflectance near 633 nm missed the measured one by 4 percentage points in the median, but by 19 to 28 in copper, TiN and AuAl₂, and in an earlier test by 38 in VN."}, "notes": ["The spectrum is that of independent particles, without local fields or spin–orbit coupling. The free electrons' damping isn't calculated, but taken as 0.1 eV. The transitions between bands are smeared by 0.1 eV, and their lifetimes, which would smooth peaks and dips, are left out.", "A reflectance is a flat surface's at normal incidence, and the colour is that of its mirror reflection in daylight. They and ε are means over polarisations. The film is free-standing and has that mean ε, and the sunlight is AM1.5G. The sphere is far smaller than the wavelength, and a value for a range is a mean over photon energy.", "These are the figures of the magnetic order that is given, and can change much with that order. The plasma energy and colour can be far off if the moments are false.", "The lowest plasmon is taken as the first energy at which ε₁ rises through zero with an ε₂ under 2, or under 5 if that zero is sharp. The strongest peak of energy loss can lie far higher. Over 8 eV ε₁ often grazes zero, so the plasmon can be many eV wide, and another zero could have counted. Its energy hasn't been tested against measurement."], "caution": "The crystal's structure or ground state is in some doubt; see the notes after the results.", "values": {"unscreened_plasma_energy_of_free_electrons_eV": 3.19, "least_unscreened_plasma_energy_over_polarisations_eV": 2.84, "polarisation_of_plasmon_and_onset": "across c", "lowest_plasmon_eV": 9.75, "interband_onset_eV": null, "reflectance_percent": {"450 nm": 58, "550 nm": 60, "633 nm": 61, "650 nm": 60}, "permittivity_at_633_nm": {"ε1": -2.0, "ε2": 30}, "interband_ε2": {"0.5 eV": 77, "0.75 eV": 70, "1 eV": 46, "1.25 eV": 35, "1.5 eV": 32, "2 eV": 29, "3 eV": 18, "5 eV": 7.4}, "plasmonic_quality_−ε1/ε2_at_633_nm": 0.07, "colour_CIELAB": {"L*": 82, "a*": 1, "b*": 2, "C*": 2}, "sunlight_absorbed_by_an_opaque_piece_percent": 38, "daylight_through_a_10_nm_film_percent": 18, "width_of_hyperbolic_range_eV": 0.0, "absorption_of_a_small_sphere_in_water_um2_per_um3": {"400 to 700 nm": 12, "700 to 1350 nm": 4.2}, "mean_interband_ε2_from_800_to_2500_nm": 50}, "structure": {"cell": {"a": 4.837, "c": 8.34}, "sites": [["Sc", "4f", "1/3", "2/3", 0.0674], ["Ni", "6h", 0.8312, 0.6624, 0.25], ["Ru", "2a", 0, 0, 0]], "relaxed_in": "r²SCAN", "starting_structure": "a calculated one from the Alexandria database"}, "ground_state": {"method": "r²SCAN", "program": "dft", "energy_above_hull_meV_per_atom": 5, "magnetic_order": "ferromagnetic", "kind_of_order_is_decided_in_this_method": false}, "notes_on_the_results": {"notes": ["The free electrons' plasma energy is 3.19 eV (3.3 across c and 2.8 along c). The plasmon is given for light polarised across c, where the crystal conducts best. That polarisation's ε₁ first rises through zero at 0.52 eV, but with an ε₂ of 84 that is too damped to count as a plasmon. The lowest zero that is sharp, or has little loss, is the plasmon at 9.75 eV.", "For light polarised across c, the ε₂ of the transitions between bands is already over 1 at 0.3 eV, the lowest energy that is looked at, so no onset is given. A clear window, in which it stays under 1 just above the plasmon, is looked for only where the plasmon lies under 5 eV.", "At 633 nm, depending on the polarisation, it reflects 59% across c and 64% along c, a contrast of 5 points.", "The absorption of a small sphere of it in water has no strong, clear peak between 0.5 and 5 eV, but rises to 70 μm² per μm³ by 5 eV. The sphere's plasmon needs ε₁ near −3.5 and a small ε₂.", "From 0.71 eV to 1.43 eV, ε₁ is negative for one polarisation and positive for another, and that is the widest of several such stretches. But to count as hyperbolic it has to be larger in size than ε₂ in both, and no such range is 0.05 eV wide. Within that stretch it comes nearest at 1.16 eV, where ε is −7.5 + 34i across c and 5.6 + 43i along c.", "The remaining notes are on the crystal's structure and ground state.", "The magnetic order is undecided, since the lowest states are too close to rank with confidence. DFT often gives a metal weak moments that the real one lacks, so this one's may not be real."]}, "run_times": {"this_property": ["r²SCAN single point with independent-particle optics (12 atoms, 600 k-points, 207 bands, k·p interpolation between the k-points, spin-polarised): 1.9 min on 16 vCPUs (AMD EPYC)."]}}